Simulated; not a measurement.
{"formula": "Sr3Fe3N5", "space_group": "P-1", "property": "dielectric response", "method": {"name": "r²SCAN finite displacements for the vibrations and the Born charges, by forces and Berry phases, and HSE06 perturbation theory for the electronic permittivity, at 0 K, in its magnetic order", "program": "dft", "known_error": "In our tests of this method on magnetic insulators in which HSE06 gave a value, most of them with a U, the electronic permittivity was typically 5% from the measured one (12 crystals, whose mean errors reached 10%), and the static one typically 7% (15, many measured at room temperature, whose mean errors reached 21%)."}, "notes": ["Perturbation theory here doesn't take r²SCAN with spin, so the electronic permittivity is HSE06's, on the same structure.", "The indices and the reflectance, at normal incidence, hold well below the gap and above the vibrations, and the polarisability is by Clausius and Mossotti's relation. A single permittivity is a mean over directions, and the single index and the reflectance follow from the mean electronic permittivity. The principal indices are listed lowest first, and the birefringence is their spread.", "Tensors have x along a and y in the plane of a and b, and a Born tensor is that of the atom at its site's listed position, with a row for each direction of the field. An element's sites are numbered in the structure's order.", "The listed frequencies are harmonic, at Γ and transverse, with each degenerate set given once. Stability away from Γ wasn't calculated.", "The remaining notes are on the crystal's structure and ground state.", "r²SCAN can choose the wrong magnetic order, or give one to a crystal that really has none."], "caution": "Some of these results are doubtful; see the notes after them.", "values": {"static_permittivity": 18.2, "electronic_permittivity": 7.12, "ionic_permittivity": 11.1, "refractive_index": 2.67, "principal_refractive_indices": [2.571, 2.661, 2.767], "birefringence": 0.195, "reflectance_below_the_gap": 0.207, "electronic_polarisability_Å3_per_formula_unit": 26.1, "static_permittivity_tensor": [[21.4, -3.2, 0.6], [-3.2, 17.5, 0.6], [0.6, 0.6, 15.9]], "electronic_permittivity_tensor": [[7.03, 0.1, 0.11], [0.1, 7.05, -0.49], [0.11, -0.49, 7.26]], "born_charges_e": [{"site": "Sr1", "mean": 2.67, "tensor": [[2.85, 0.22, -0.19], [0.1, 2.25, 0.55], [0.11, 0.36, 2.91]]}, {"site": "Sr2", "mean": 2.45, "tensor": [[2.61, -0.08, 0.23], [-0.03, 2.43, -0.27], [0.19, -0.26, 2.3]]}, {"site": "Sr3", "mean": 2.54, "tensor": [[1.88, 0, -0.01], [0.19, 3.09, 0.2], [-0.05, 0.57, 2.64]]}, {"site": "Fe1", "mean": 1.5, "tensor": [[1.54, 0.12, -0.33], [-0.07, 1.31, -0.16], [0.49, -0.23, 1.66]]}, {"site": "Fe2", "mean": 2.0, "tensor": [[2.21, -0.06, 0.04], [0.02, 1.78, -0.46], [-0.56, -0.05, 2.0]]}, {"site": "Fe3", "mean": 1.53, "tensor": [[0.88, 0.24, -0.43], [0.02, 2.09, 0.28], [-0.18, 0.09, 1.62]]}, {"site": "N1", "mean": -2.62, "tensor": [[-3.18, -1.12, 1.27], [-0.84, -2.03, 0.92], [0.61, 1.19, -2.64]]}, {"site": "N2", "mean": -2.65, "tensor": [[-2.65, -0.02, -0.54], [0.02, -3.12, -0.26], [-0.82, 0.01, -2.2]]}, {"site": "N3", "mean": -2.69, "tensor": [[-2.23, 0.83, -0.2], [0.45, -2.91, -0.64], [-0.31, -1.08, -2.93]]}, {"site": "N4", "mean": -2.33, "tensor": [[-1.85, -0.28, 0.25], [-0.05, -2.56, 0.84], [0.18, 0.77, -2.57]]}, {"site": "N5", "mean": -2.4, "tensor": [[-2.06, 0.15, -0.08], [0.18, -2.33, -1.01], [0.34, -1.39, -2.8]]}], "infrared_active_frequencies_cm-1": [59, 94, 109, 124, 128, 132, 158, 176, 182, 205, 222, 228, 235, 260, 281, 289, 321, 332, 361, 371, 400, 422, 434, 472, 485, 531, 547, 560, 658, 686], "permittivity_that_each_adds": [2.85, 0.66, 0.25, 0.28, 0.51, 0.18, 0.04, 1.26, 0.48, 0.34, 0.28, 0.19, 0.07, 0.13, 0.09, 0.07, 0.08, 0.19, 0.09, 0.2, 0.14, 0.22, 0.55, 0.44, 0.45, 0.39, 0.24, 0.28, 0.06, 0.11], "other_optical_frequencies_cm-1": [78, 102, 108, 119, 126, 139, 145, 150, 163, 171, 186, 194, 208, 216, 223, 244, 280, 304, 309, 325, 341, 364, 368, 388, 419, 450, 465, 485, 556, 594, 623, 648, 691], "highest_polar_longitudinal_frequency_cm-1": 710}, "structure": {"cell": {"a": 5.724, "b": 7.235, "c": 8.735, "alpha": 108.83, "beta": 104.74, "gamma": 94.99}, "sites": [["Sr", "2i", 0.1593, 0.179, 0.2074], ["Sr", "2i", 0.1667, 0.3665, 0.8774], ["Sr", "2i", 0.3041, 0.9153, 0.6092], ["Fe", "2i", 0.1887, 0.4586, 0.575], ["Fe", "2i", 0.4077, 0.6237, 0.2972], ["Fe", "2i", 0.411, 0.8269, 0.9779], ["N", "2i", 0.1273, 0.5598, 0.3819], ["N", "2i", 0.2584, 0.0301, 0.9119], ["N", "2i", 0.3042, 0.2124, 0.521], ["N", "2i", 0.2997, 0.7251, 0.1246], ["N", "2i", 0.4342, 0.6136, 0.7778]], "relaxed_in": "r²SCAN", "starting_structure": "a calculated one from the Materials Project"}, "ground_state": {"method": "r²SCAN", "program": "dft", "energy_above_hull_meV_per_atom": 0, "magnetic_order": "antiferromagnetic"}, "notes_on_the_results": {"notes": ["Of the 11.1 that the ions add to the mean permittivity, 2.85 comes from the vibration at 59 cm⁻¹ (kinetic energy 68% Sr, 21% Fe and 11% N) and 1.26 from that at 176 cm⁻¹ (43% Sr, 39% Fe and 18% N). The polar vibrations' mean frequency, weighted by what each adds and taken over inverse squares, is 102 cm⁻¹.", "The lowest optical vibration's kinetic energy is 68% Sr, 21% Fe and 11% N, and the highest one's 93% N.", "Where the gap without exact exchange is narrow or closed, as it is here, HSE06's electronic permittivity can be far off.", "Whether it has a gap depends on its magnetic state, since it is a metal in at least one other that was tried.", "The structure's symmetry forbids piezoelectricity.", "For comparison, the crystal was relaxed again and calculated wholly in PBEsol, with a U of 3.5 eV on Fe. Its volume there is 0.5% smaller. Its gap on the k-mesh is then 1.10 eV. That gives a mean electronic permittivity of 9.84 and a static one of 22.1, with the lowest vibration at 56 cm⁻¹. That relaxation, and any run in PBEsol with phonons or Berry phases, count in this record's times, but not in its values.", "The remaining notes are on the crystal's structure and ground state.", "Without a U, the gap in r²SCAN of a compound with moments on an open d shell can be several times too narrow."]}, "run_times": {"this_property": ["r²SCAN finite-difference Γ-point phonons with their ground state (22 atoms, 84 k-points, spin-polarised): 72 min on 16 vCPUs (Intel Xeon).", "r²SCAN single point with Berry-phase polarisation, 67 runs (22 atoms, 175 k-points, spin-polarised): 46 s to 3.3 min each on 16 vCPUs, summing to 1.8 h.", "HSE06 single point (22 atoms, 36 k-points, spin-polarised): 70 s on 16 vCPUs (AMD EPYC).", "HSE06 DFPT permittivity and Born charges with their ground state (22 atoms, 36 k-points, further k-points of its own for the field's response, spin-polarised): 34 min on 32 vCPUs (Intel Xeon).", "PBEsol+U single point, 2 runs (22 atoms, spin-polarised): 12 s (36 k-points) and 52 s (140 k-points) on 16 vCPUs.", "PBEsol+U relaxation (22 atoms, 36 k-points, spin-polarised, 6 steps): 33 s on 16 vCPUs (Intel Xeon).", "PBEsol+U single point with band energies, 3 runs (22 atoms, 140 k-points, spin-polarised): from 66 s (bands at 39 k-points) to 3.0 min (bands at 151 k-points) on 16 vCPUs, summing to 5.8 min.", "PBEsol+U DFPT Γ-point phonons, permittivity and Born charges with their ground state (22 atoms, 84 k-points, further k-points of its own for the field's response, spin-polarised): 25 min on 16 vCPUs (Intel Xeon).", "Together these used 75 vCPU-hours."]}}